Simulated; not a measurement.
{"formula": "BiRuO4", "space_group": "P2_1/c", "property": "electronic permittivity and Born charges", "method": {"name": "HSE06 perturbation theory, with the ions held, on the structure from r²SCAN, in its magnetic order", "program": "dft", "known_error": "In our tests of HSE06 on 15 magnetic insulators, beside four in which it gave no value or didn't finish, the electronic permittivity was typically 6% from the measured one, and no crystal's mean error was much over 10%, except in two compounds of Eu, whose values were 20 and 51% too high, but no tested crystal had a moment on a 4d or 5d metal."}, "notes": ["The structure's stability wasn't tested in HSE06.", "The values leave out spin–orbit coupling.", "The remaining notes are on the crystal's structure and ground state.", "The magnetic orders were compared without spin–orbit coupling, which is strong on Ru, and can change which is lowest.", "r²SCAN can choose the wrong magnetic order, or give one to a crystal that really has none."], "caution": "Some of these results are doubtful; see the notes after them.", "values": {"electronic_permittivity": null, "refractive_index": null, "principal_refractive_indices": null, "birefringence": null, "reflectance_below_the_gap": null, "electronic_polarisability_Å3_per_formula_unit": null, "electronic_permittivity_tensor": null, "born_charges_e": null}, "structure": {"cell": {"a": 7.479, "b": 5.468, "c": 7.553, "beta": 101.46}, "sites": [["Bi", "4e", 0.164, 0.218, 0.3905], ["Ru", "4e", 0.3352, 0.7345, 0.2031], ["O", "4e", 0.1096, 0.5298, 0.1791], ["O", "4e", 0.1789, 0.0026, 0.134], ["O", "4e", 0.3295, 0.6565, 0.9502], ["O", "4e", 0.4431, 0.0879, 0.7874]], "relaxed_in": "r²SCAN", "starting_structure": "a calculated one from the Alexandria database"}, "ground_state": {"method": "r²SCAN", "program": "dft", "energy_above_hull_meV_per_atom": 0, "magnetic_order": "antiferromagnetic"}, "notes_on_the_results": {"notes": ["The numbers that follow are only as calculated, and are too unsure to count as results. The response to a field didn't converge with the k-points of our usual mesh, and a run on a finer one gave no result.", "Electronic permittivity ε∞, with the ions held: 12.41 along b, and from 9.49 to 10.60 in the plane of a and c, with a mean of 10.83. Well below the gap and above the vibrations, the mean gives a refractive index of 3.292, and the birefringence is 0.442.", "Born charges in e, as means over directions: Bi +5.47 (principal values +4.89, +5.29 and +6.22), Ru +8.94 (principal values +7.55, +8.60 and +10.68), O1 −3.51 (principal values −4.83, −3.72 and −1.97), O2 −3.31 (principal values −5.42, −2.88 and −1.63), O3 −3.85 (principal values −7.47, −3.22 and −0.87), O4 −3.74 (principal values −7.04, −2.92 and −1.27).", "Where the gap without exact exchange is narrow or closed, as it is here, HSE06's electronic permittivity can be far off.", "The remaining notes are on the crystal's structure and ground state.", "The ground state's band edges weren't searched for again with spin–orbit coupling, so its gap with that may be too wide.", "Without a U, the gap in r²SCAN of a compound with moments on an open d shell can be several times too narrow."]}, "run_times": {"this_property": ["HSE06 single point (48 atoms, 12 k-points, spin-polarised): 1.9 min on 16 vCPUs (AMD EPYC).", "HSE06 DFPT permittivity and Born charges with their ground state (48 atoms, 12 k-points, spin-polarised): 92 min on 32 vCPUs (AMD EPYC).", "PBEsol+U single point, 2 runs (48 atoms, spin-polarised): 15 s (18 k-points) and 57 s (72 k-points) on 16 vCPUs (AMD EPYC).", "PBEsol+U single point with band energies, 3 runs (48 atoms, 72 k-points, spin-polarised): from 59 s (bands at 29 k-points) to 2.2 min (bands at 94 k-points) on 16 vCPUs (AMD EPYC), summing to 4.4 min.", "HSE06 DFPT permittivity and Born charges with their ground state, unfinished (48 atoms, 70 k-points, spin-polarised): 20 h on 32 vCPUs (AMD EPYC).", "Together these used 691 vCPU-hours."]}}